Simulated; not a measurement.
{"formula": "Ta2C", "space_group": "P-3m1", "property": "dilute substitutional solute", "of": {"solute": "Rh"}, "method": {"name": "r²SCAN supercell, relaxed in a fixed cell and corrected for its strain", "program": "dft", "known_error": "In pure non-magnetic metals, plain r²SCAN missed 22 measured heats of solution by 0.13 eV on average and up to 0.5, 32 changes of volume by 0.6 Å³ and up to 3.8, with transition metals' the worst, and 18 bindings with a vacancy by 0.07 eV and up to 0.2, and all three heats at saturation were 0.3 to 0.7 eV too high; no compound was checked."}, "notes": ["One atom of Rh took the place of one of Ta or C in a supercell of 54 atoms that repeats every 9.3 Å, and the atoms were relaxed in the fixed cell. Each of two unlike sites was calculated.", "No site between the atoms was calculated. Each relaxation kept its starting symmetry, so a lower form with less would have been missed. Zero-point motion and the entropy of vibrations are left out.", "The values leave out spin–orbit coupling."], "caution": "The crystal's structure or ground state is in some doubt; see the notes after the results.", "structure": {"cell": {"a": 3.11, "c": 4.943}, "sites": [["Ta", "2d", "1/3", "2/3", 0.2534], ["C", "1a", 0, 0, 0]], "relaxed_in": "r²SCAN", "starting_structure": "a measured one from the Crystallography Open Database"}, "values": {"replaces": "Ta", "heat_of_solution_from_its_element_eV": 1.33, "chemical_potential_of_the_replaced_atom_for_that_heat_from_its_element_eV": -0.64, "heat_of_solution_at_saturation_eV": 1.99, "change_of_volume_Å3_per_solute_atom": -3.3, "strongest_binding_with_a_neighbouring_vacancy_that_is_not_rare_at_that_chemical_potential_eV": 1.49, "that_vacancy_is_of": "C"}, "ground_state": {"method": "r²SCAN", "program": "dft", "energy_above_hull_meV_per_atom": 0, "magnetic_order": "none"}, "notes_on_the_results": {"notes": ["Its heat of solution on Ta is 1.33 eV, counted from fcc Rh (space group Fm-3m). That is for the growth of the host that favours the solute most, with a chemical potential, counted from the element at 0 K, of −0.64 eV for Ta, in equilibrium with solid Ta₄C₃ from our own calculations. It would be 5.65 eV on C, in the growth that favours each. So those differences aren't site preferences. In a growth in which the host is poorest in Ta, the Rh prefers the site of Ta to that of C by 5.60 eV. In a growth in which the host is poorest in C, the Rh prefers the site of Ta to that of C by 3.68 eV. At saturation the heat on Ta is 1.99 eV, with chemical potentials, counted from the elements at 0 K, of −0.65 eV for Rh and −0.64 eV for Ta, in equilibrium with solid Ta₄C₃ from our own calculations and solid TaRh₃ from the Materials Project. That heat depends on how stable solid Ta₄C₃ really is, for which only a predicted structure was used. The higher that is, the less dissolves.", "Relaxing moves the nearest atoms: 3 C by 0.04 Å outwards on average. By the cell's stress and the host's bulk modulus, each atom of Rh would shrink the crystal by 3.3 Å³, or 24% of a mean atom's volume. The Rh has next to no moment.", "Its binding energy with a vacancy of C at 2.19 Å is 1.49 eV, so they attract. There the Rh, which is on Ta, moves 0.04 Å towards the empty site. With other neighbours it is 0.72 eV for Ta at 3.03 Å, 0.34 eV for Ta at 3.11 Å and 0.05 eV for Ta at 3.08 Å. Each is counted from the solute and the vacancy in cells of their own, with every cell corrected for its strain. A lone vacancy takes 2.69 eV on C and 4.81 eV on Ta, in the growth for which the heat of solution is given. A kind that takes over 0.3 eV more than the cheapest is rare, and its binding doesn't count.", "The remaining notes are on the crystal's structure and ground state.", "Learned potentials relaxed some other structures of this formula and put them higher, and DFT didn't calculate them, so one may still be lower."]}, "run_times": {"this_property": ["Choice of a supercell: 4 s on 16 vCPUs (Intel Xeon).", "r²SCAN single point, 3 runs (3 atoms, 4,374 k-points): 35 to 93 s each on 4 vCPUs, summing to 2.8 min.", "r²SCAN single point, 20 runs: from 23 s (54 atoms, 3×3×3 k-mesh, spin-polarised) to 5.7 min (53 atoms, 243 k-points) on 16 vCPUs (AMD EPYC), summing to 36 min.", "r²SCAN relaxation in a fixed cell, 16 runs (3×3×3 k-mesh): from 18 s (54 atoms, 4 steps) to 95 s (53 atoms, 6 steps) on 16 vCPUs (AMD EPYC), summing to 12 min.", "Together these used 13 vCPU-hours.", "Its runs, timed or not, include those on the perfect crystal, but not any shared ones behind its elements' energies and its competing phases."]}}